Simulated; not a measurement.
{"formula": "Mg3Rh3Zn", "space_group": "Cmmm", "property": "electric field gradients and quadrupole couplings", "method": {"name": "r²SCAN", "program": "dft", "known_error": "In our tests on 74 crystals, 83 quadrupole couplings of various elements lay typically 10% from the measured ones, and within 25% four times in five, though small ones can be far off."}, "notes": ["The gradients are for atoms at rest. Vzz is the tensor's principal value of largest size. A coupling is the size of eQVzz/h, for the isotope's tabulated quadrupole moment Q (Stone, IAEA, INDC(NDS)-0833, 2021). A site's number counts its element's sites in the structure's order."], "caution": "Some of these results are doubtful; see the notes after them.", "structure": {"cell": {"a": 8.479, "b": 8.814, "c": 6.058}, "sites": [["Mg", "4g", 0.2476, 0, 0], ["Mg", "4h", 0.2712, 0, 0.5], ["Mg", "4i", 0, 0.2438, 0], ["Rh", "4k", 0, 0, 0.2627], ["Rh", "8m", 0.25, 0.25, 0.2586], ["Zn", "4j", 0, 0.2405, 0.5]], "relaxed_in": "r²SCAN", "starting_structure": "a calculated one from the Alexandria database"}, "values": {"sites": {"Mg1": {"Vzz_1e21_V_per_m2": 1.54, "asymmetry": 0.65, "isotope": "25Mg", "quadrupole_coupling_size_MHz": 7.42, "highest_NQR_line_MHz": 2.08}, "Mg2": {"Vzz_1e21_V_per_m2": 1.58, "asymmetry": 0.94, "isotope": "25Mg", "quadrupole_coupling_size_MHz": 7.58, "highest_NQR_line_MHz": 2.02}, "Mg3": {"Vzz_1e21_V_per_m2": 1.56, "asymmetry": 0.88, "isotope": "25Mg", "quadrupole_coupling_size_MHz": 7.53, "highest_NQR_line_MHz": 2.03}, "Rh1": {"Vzz_1e21_V_per_m2": -1.25, "asymmetry": 0.54}, "Rh2": {"Vzz_1e21_V_per_m2": 7.24, "asymmetry": 0.4}, "Zn": {"Vzz_1e21_V_per_m2": 3.97, "asymmetry": 0.68, "Vzz_axis": "along b", "isotope": "67Zn", "quadrupole_coupling_size_MHz": 11.7, "highest_NQR_line_MHz": 3.27}}}, "ground_state": {"method": "r²SCAN", "program": "dft", "energy_above_hull_meV_per_atom": 45, "magnetic_order": "none"}, "notes_on_the_results": {"notes": ["At Mg1, Mg2, Mg3, Rh1 and Rh2, a coarser mesh of k-points may change the gradient by up to a quarter, or by 0.04 × 10²¹ V/m² where it is small.", "Where the asymmetry is near 1, Vzz's sign and axis say little."]}, "run_times": {"this_property": ["r²SCAN single point with electric field gradients, 2 runs (14 atoms): 13 s (384 k-points) and 19 s (864 k-points) on 16 vCPUs."]}}